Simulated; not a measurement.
{"defect": "F in place of N", "place": "in the electrode's outer plane at interface 1", "stack": "amorphous HfO₂ between TiN(001) electrodes with 5.2 more O per nm²", "series": ["The electrode's outermost N site at interface 1, in a stack of amorphous HfO₂ between TiN(001) electrodes with 5.2 more O per nm², by what takes it", "F in place of N, in a stack of amorphous HfO₂ between TiN(001) electrodes with 5.2 more O per nm², by its depth"], "model": "The clean cell has 301 atoms and an area of 116 Å², with sides of 10.8 and 10.8 Å. It repeats the electrode and the oxide with no vacuum, so it's a shorted capacitor with two interfaces, whose outer planes of metal are 20.0 Å apart. The electrode is 5 atomic planes of rock-salt TiN(001). It has r²SCAN's lattice. The oxide has 6 O atoms beyond its formula for each interface. So thin a glass lies partly in layers along the electrodes. In r²SCAN this glass's bands lie about 0.3 eV higher in its middle than near its faces, which a charged defect feels, and which the given edges average out. The learned potential PET-MAD melted the oxide and cooled it over 19 ps to its bulk's density, with springs that kept the electrode whole and the layers from mixing. r²SCAN took the lowest of 3 such stacks, tried 14 local disturbances on it (none of the last round lowered it by over 0.06 eV), and relaxed its atoms and period. It is one model, and a real interface has many structures. A barrier comes from a straight line through the oxide's inner potentials, extended towards the metal, though in a glass they can bend. ", "method": "Plane-wave PAW DFT, with waves that fade out about a cutoff of 510 eV and end at 561, a shifted 2×2×1 k-mesh and 0.2 eV of Gaussian smearing, extrapolated to none. The meta-GGA r²SCAN relaxed all the atoms. The screened hybrid HSE06, the meta-GGA LAK and the GGA PBEsol are single points on its structures. Each functional's last run had a search for lower electronic states, and a free spin unless a note says otherwise. A hybrid gives the oxide the widest gap of these, and is the least suited to the metal. The learned potential PET-MAD relaxed 11 starts at this site. r²SCAN relaxed 2 of the resulting forms. Before r²SCAN's lowest form was chosen, another learned potential relaxed 64 distortions of the best so far, and r²SCAN relaxed 1 of the new forms that it gave. The lattice is the clean stack's. Every formation energy includes r²SCAN's step to a 4×4×1 mesh, which is +0.11 eV. The oxide's band edges are its bulk's in the same functional, lined up by the potential at its inner atoms. A glass's lie in the tails of its bands. The cell is neutral, so any charge on the defect comes from the electrodes, whose Fermi level sets it. Every value is for this cell's 8.6 × 10¹³ defects per cm², with no correction to a lone defect. Inside the oxide that density favours smaller charges, lowers a positive defect's levels and raises a negative one's. No value has vibrations or temperature.", "known_errors": "Against 10 measured barriers for electrons, in stacks with stoichiometric interfaces, HSE06 was 1.34 eV off on average (42% of their size), mostly too low. That failed our check, as it did no better between like cases than predicting no change. Against 8 measured barriers for electrons, in stacks with oxidised interfaces, HSE06 was 0.80 eV off on average (25% of their size), mostly too low. That failed our check, as it did no better between like cases than predicting no change. A defect's shift of the barrier had the measured sign in 9 of 9 cases in HSE06, as a median over sites, though 7 of those medians were under 0.1 eV. No formation energy or size of a shift was checked. Where this model's barriers differ from a real gate's, a defect inside the oxide can take another charge there, and its energy differs by about its charge times that. In r²SCAN, doubling the cell's area (at one k-point) lowered the formation energies of charged defects inside the oxide by 0.07 to 0.21 eV in HfO₂ (four cases, averaging 3.5% of their mean size) and by 0.4 to 0.5 eV in SiO₂ (three, 23%). It moved two in amorphous Al₂O₃ by −0.1 and +0.7 eV, the second of which had rebuilt the small cell's glass, and two at an interface by up to 0.06 eV. A harder search, from other random starts, agreed within 0.02 eV in 22 of 23 sampled cases, and lowered one O vacancy in a glass by 1.4 eV (23%). Both used only PET-MAD. Further starts from another learned potential lowered 5 of 50 cases by over 0.1 eV, by a median of 0.4 eV (19%) and up to 4.8, and the method says whether this case had those. No search annealed, so a lower form can still be missed, above all in a glass.", "notes": ["In r²SCAN Ti96 and Ti126 have moved in a chain, so in effect one Ti has left its site, 2.2 Å inside the electrode from interface 1, for a place 6.0 Å away and 2.2 Å from the electrode's outer plane at interface 1. So the values are of the defect together with that rearrangement.", "The barrier's shift is this form's, and not the defect's in general. In r²SCAN another form, in which no atom has left its site, is 1.17 eV higher, and at this cell's density shifts it by −0.13 eV instead of −0.42."], "conventions": "A formation energy exchanges atoms with F₂ molecules and N₂ molecules. Edges and peaks count from the Fermi level, and the near atoms' places from the defect, with z rising through the oxide from interface 1 to 2. The barrier runs from the Fermi level to the oxide's conduction edge. The bands' shift fades towards a far electrode because the two are shorted. The barrier's shift follows that of the bands back to the nearer interface, and a positive one raises the electrode's effective work function.", "the_site_in_the_clean_stack_in_r²SCAN": [{"atom": "N114", "bonds_angstrom": ["Ti 2.09", "Ti 2.11", "Ti 2.11", "Ti 2.14", "Ti 2.19", "Hf 2.82"], "bader_charge": -1.7}], "shift_of_that_barrier_eV": {"HSE06": -0.52, "LAK": -0.43, "r²SCAN": -0.42, "PBEsol": -0.36}, "agreement_of_the_functionals": {"formation_energy": "the same sign in all, with a spread of 0.67 eV, or 21% of its mean size", "shift_of_the_barrier": "the same sign in all, with a spread of 0.16 eV, or 37% of its mean size"}, "relaxed_structure": {"r²SCAN": {"bonds_angstrom": {"F302": {"Ti96": 2.23, "Ti125": 2.24, "Ti119": 2.26, "Ti118": 2.31}}, "new_bonds_between_host_atoms_angstrom": {"Ti96–N106": 1.99, "Ti96–N115": 2.08, "Ti96–O265": 1.99, "Ti126–O223": 1.98, "Ti126–O236": 1.87, "Ti126–O275": 1.95, "Ti126–O294": 2.17}, "broken_bonds_angstrom": {"N62–Ti96": 4.79, "N84–Ti96": 4.86, "N85–Ti96": 3.74, "N91–Ti96": 3.7, "N92–Ti126": 4.74, "N115–Ti126": 3.64, "N122–Ti126": 3.84, "Hf199–O236": 2.91}, "largest_move_of_a_host_atom_angstrom": {"within 5 Å": 3.04, "beyond": 0.71}, "near_atoms_angstrom": {"F302": [0.0, 0.0, 0.0], "Ti96": [-2.2, -0.37, 0.07], "Ti125": [0.41, -2.19, 0.19], "Ti119": [-0.45, 2.21, 0.01], "Ti118": [2.25, 0.52, 0.13], "O295": [-0.46, 1.62, 1.85], "O188": [0.04, -1.74, 2.07], "N91": [0.41, -2.1, -1.9], "N113": [2.45, -1.58, 0.1], "N84": [2.14, 0.49, -1.94], "N92": [-2.16, -0.38, -1.96], "N122": [-1.68, -2.45, 0.03], "Hf262": [0.39, 0.06, 2.97], "N85": [-0.44, 2.2, -1.99], "N108": [1.66, 2.52, 0.04], "N115": [-2.49, 1.69, -0.02], "O265": [-2.21, -0.57]}}}, "other_minima_without_the_electronic_search": {"r²SCAN": [{"eV_higher": 1.17, "bonded_to": "five Ti"}, {"eV_higher": 1.86, "bonded_to": "four Ti"}]}, "electrons": {"HSE06": {"bader_charges": {"F302": -0.85, "Ti125": 2.12, "Ti119": 2.07}, "their_changes_from_the_clean_stack": {"Ti96": 0.15, "Ti125": -0.02, "Ti119": -0.01, "Ti118": -0.03}, "spin_on_the_near_atoms_muB": 0.0, "shift_of_the_oxide's_bands_eV_by_distance_from_that_interface": {"4 Å": -0.44, "7 Å": -0.38, "10 Å": -0.32, "13 Å": -0.26, "16 Å": -0.17}}, "LAK": {"bader_charges": {"F302": -0.85, "Ti96": 2.08, "Ti125": 2.11, "Ti119": 2.08}, "their_changes_from_the_clean_stack": {"Ti96": 0.12, "Ti125": -0.01, "Ti119": -0.02, "Ti118": -0.03}, "spin_on_the_near_atoms_muB": 0.0, "shift_of_the_oxide's_bands_eV_by_distance_from_that_interface": {"4 Å": -0.38, "7 Å": -0.31, "10 Å": -0.27, "13 Å": -0.22, "16 Å": -0.14}}, "r²SCAN": {"bader_charges": {"F302": -0.84, "Ti96": 2.02, "Ti125": 2.05, "Ti119": 2.01, "Ti118": 2.02}, "their_changes_from_the_clean_stack": {"Ti96": 0.13, "Ti125": -0.01, "Ti119": -0.01, "Ti118": -0.03}, "spin_on_the_near_atoms_muB": 0.0, "shift_of_the_oxide's_bands_eV_by_distance_from_that_interface": {"4 Å": -0.36, "7 Å": -0.3, "10 Å": -0.26, "13 Å": -0.21, "16 Å": -0.14}}, "PBEsol": {"bader_charges": {"F302": -0.81, "Ti96": 1.92, "Ti125": 1.94, "Ti119": 1.91, "Ti118": 1.92}, "their_changes_from_the_clean_stack": {"Ti96": 0.13, "Ti125": -0.01, "Ti119": -0.01, "Ti118": -0.03}, "spin_on_the_near_atoms_muB": 0.0, "shift_of_the_oxide's_bands_eV_by_distance_from_that_interface": {"4 Å": -0.31, "7 Å": -0.26, "10 Å": -0.22, "13 Å": -0.19, "16 Å": -0.12}}}, "run_times": ["search of the defect's forms with the learned potential PET-MAD (301 atoms): 167 s on 16 vCPUs (AMD EPYC).", "relaxation with r²SCAN, 4 runs (301 atoms): 154 to 1,212 s each on 16 vCPUs (AMD EPYC, Intel Xeon, Intel Xeon 6975P-C, Intel Xeon Platinum 8488C).", "single point with r²SCAN, 3 runs (301 atoms): 286 to 3,701 s each on 32 vCPUs (AMD EPYC, Intel Xeon).", "relaxations with a learned potential, and not DFT (301 atoms): 9 s on one shared H100.", "single point with r²SCAN (301 atoms): 23 s on one H100.", "relaxation with r²SCAN (301 atoms): 22 s on one H100.", "single point with HSE06 (301 atoms): 254 s on one H200.", "single point with HSE06 (301 atoms): 318 s on one H100.", "single point with LAK, 2 runs (301 atoms): 704 to 1,869 s each on 32 vCPUs (AMD EPYC, Intel Xeon).", "single point with PBEsol (301 atoms): 631 s on 32 vCPUs (AMD EPYC).", "single point with PBEsol (301 atoms): 40 s on one H100."]}